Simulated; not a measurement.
{"material": "amorphous Ta₁O₂.₁₄N₀.₂₄ on monolayer MoS₂", "family": "amorphous insulators on monolayer channels", "design": {"channel": "MoS2", "host": "Ta", "guest": null, "share": 0.3, "nitrogen": 0.1}, "what": "one periodic stack of amorphous Ta₁O₂.₁₄N₀.₂₄ and monolayer MoS₂, with two interfaces", "formula": "Mo12Ta32H8N8O72S24", "method": "A stack is periodic, with one perfect trigonal prismatic sheet of 12 formula units between the two faces of a film of the insulator. The film was melted and quenched alone by the learned potential PET-MAD, with every mass set to 25 u, and four hydrogens on each face, which extra anions balance (two H₂O in an oxide). Restraints kept it within 21 Å, the anions apart, and each hydrogen on an anion near its face. That potential, with D3's dispersion, laid the sheet on the film and set the stack's height. Then r²SCAN+rVV10 relaxed its atoms for up to about eight steps at Γ, and r²SCAN at one other k-point lined up the sheet and the film's middle by the potentials at their atoms. The insulator's edges are medians over 6 cells of the glass alone, which PET-MAD quenched and r²SCAN relaxed. They are from PBE0 with 1/ε∞ of exact exchange, in one snapshot of PET-MAD's zero-point and 300 K vibrations. The sheet is cut from the 2H crystal, as r²SCAN+rVV10 relaxes that. Its edges are the free sheet's in HSE06, each moved as spin–orbit coupling moves r²SCAN's. The code is our DFT code, but for the crystal, the spin–orbit shifts and the glass's ε∞, which are VASP's.", "check_against_measurements": {"summary": "This method failed its check, against 20 barriers for holes by photoemission on MoS₂ and WS₂ of one or more layers. A change of insulator was 1.31 eV off (root mean square), where 0.5 was allowed and predicting no change gives 1.28. The values were 1.0 eV off, and the worst, one each of TiO₂ and ZnO, 2.5 eV. Three changes of channel on silica were 0.95 eV off, against 0.57. Six conduction edges by internal photoemission were from 0.4 eV too low to 1.4 eV too high. These figures are from before hydrogen was tethered to the anions in the melt. The channel's gap, which the barrier for electrons subtracts, is unchecked, as are the density, the permittivity and the bonds.", "properties": {}}, "caveats": ["The barriers rest on the dipoles of the film's faces, which the potential and the assumed amount of hydrogen set, and the standard errors leave that out. The potential feels no long-range field, and nothing keeps a film unpolarised. So a stack's barriers are for the film's middle, between faces whose own can differ by 2 eV. An insulator that is grown on a sheet may meet it quite differently, and its screening of the sheet's gap isn't included.", "A stack has a gap if r²SCAN gives it over 0.3 eV at its one k-point. The others are averaged in, and the mean is unsound if they are the majority.", "By our own rule, a cell is partly crystallised if its cations' strongest Bragg peak is over half a perfect crystal's. Glassy ones have 0.15 to 0.4 of it, and some lie between.", "The hybrid's gaps of these glasses can miss those of real films by about 2 eV either way. Silica's is 9.9 eV against a measured 8.9 (Afanas'ev and Stesmans, 2000).", "The quick quench leaves defects in some films, such as molecules of water, or silicon with under four anions."], "this_stack": {"electron_barrier_ev": 1.561, "hole_barrier_ev": 1.135, "r2scan_gap_at_one_k_point_ev": 2.033}, "mean_of_all_stacks": {"electron_barrier_ev": 0.907, "hole_barrier_ev": 1.786, "percent_with_a_gap": 100.0}, "partly_crystallised": false, "strongest_bragg_peak_of_the_cations": 0.24, "closest_pair_across_without_hydrogen": {"atoms": "S–O", "angstrom": 3.02}, "hydrogens_on_no_anion": 0, "oxygens_with_two_or_more_hydrogens": 1, "quench_ps": 14.7, "structure_from_learned_potential": {"lattice_angstrom": [[11.0, 0.0, 0.0], [-5.5, 9.526, 0.0], [0.0, 0.0, 27.244]], "sites_fractional": [["Mo", 0.1535, 0.6561, 0.059], ["S", 0.8206, 0.3239, 0.0021], ["S", 0.8218, 0.3248, 0.1162], ["Mo", 0.3197, 0.9891, 0.0598], ["S", 0.9871, 0.6569, 0.0022], ["S", 0.9874, 0.656, 0.1163], ["Mo", 0.1542, 0.1572, 0.0593], ["S", 0.8202, 0.8231, 0.0026], ["S", 0.8195, 0.8222, 0.1162], ["Mo", 0.3205, 0.4905, 0.0587], ["S", 0.9873, 0.1566, 0.0021], ["S", 0.9884, 0.1589, 0.1161], ["Mo", 0.487, 0.8227, 0.0589], ["S", 0.1538, 0.4903, 0.0018], ["S", 0.1544, 0.4906, 0.1157], ["Mo", 0.4873, 0.3242, 0.0593], ["S", 0.1532, 0.989, 0.0029], ["S", 0.1535, 0.9906, 0.1167], ["Mo", 0.653, 0.656, 0.0591], ["S", 0.3204, 0.3233, 0.002], ["S", 0.3207, 0.325, 0.1162], ["Mo", 0.8211, 0.9903, 0.0597], ["S", 0.4877, 0.6568, 0.0015], ["S", 0.4865, 0.6564, 0.1159], ["Mo", 0.6547, 0.1575, 0.0597], ["S", 0.3202, 0.8236, 0.002], ["S", 0.3202, 0.8222, 0.1162], ["Mo", 0.8207, 0.4904, 0.0592], ["S", 0.4859, 0.1554, 0.0032], ["S", 0.4873, 0.1575, 0.1166], ["Mo", 0.9869, 0.8225, 0.0596], ["S", 0.6542, 0.4902, 0.0021], ["S", 0.6542, 0.4907, 0.1162], ["Mo", 0.9878, 0.3243, 0.0589], ["S", 0.6557, 0.9913, 0.0031], ["S", 0.6529, 0.99, 0.1163], ["O", 0.2549, 0.7505, 0.8457], ["O", 0.3165, 0.9702, 0.5502], ["N", 0.0524, 0.4272, 0.8493], ["O", 0.4884, 0.4891, 0.5252], ["O", 0.1959, 0.1075, 0.3748], ["Ta", 0.4722, 0.1094, 0.5916], ["Ta", 0.0096, 0.0863, 0.3703], ["O", 0.3784, 0.2051, 0.6063], ["O", 0.5693, 0.8928, 0.791], ["O", 0.7932, 0.5732, 0.8042], ["O", 0.04, 0.9373, 0.5177], ["O", 0.656, 0.2657, 0.6167], ["Ta", 0.4008, 0.7818, 0.6558], ["O", 0.4374, 0.0297, 0.8303], ["O", 0.4439, 0.9759, 0.6368], ["O", 0.698, 0.6928, 0.8699], ["Ta", 0.0772, 0.5981, 0.8336], ["Ta", 0.5334, 0.8408, 0.3537], ["Ta", 0.0912, 0.7159, 0.4023], ["O", 0.1147, 0.5594, 0.3907], ["O", 0.3492, 0.0453, 0.441], ["N", 0.9989, 0.0572, 0.298], ["N", 0.0105, 0.8545, 0.8066], ["N", 0.8283, 0.2248, 0.2703], ["O", 0.0873, 0.1942, 0.8737], ["O", 0.5236, 0.5294, 0.7849], ["O", 0.5297, 0.2862, 0.7922], ["O", 0.198, 0.7417, 0.6569], ["O", 0.8348, 0.8595, 0.6379], ["Ta", 0.0022, 0.2485, 0.8175], ["N", 0.1894, 0.8544, 0.356], ["N", 0.6513, 0.5578, 0.3567], ["Ta", 0.6639, 0.4648, 0.7574], ["O", 0.7333, 0.8097, 0.5404], ["O", 0.9768, 0.8971, 0.8978], ["Ta", 0.8891, 0.7354, 0.8555], ["O", 0.5794, 0.8779, 0.6887], ["Ta", 0.9182, 0.9208, 0.5737], ["O", 0.8631, 0.5385, 0.6464], ["O", 0.1465, 0.7973, 0.4654], ["Ta", 0.7653, 0.3195, 0.5474], ["O", 0.106, 0.0731, 0.7066], ["O", 0.2741, 0.096, 0.8973], ["O", 0.7891, 0.1671, 0.685], ["O", 0.4203, 0.7069, 0.6031], ["O", 0.3753, 0.1853, 0.7019], ["N", 0.9603, 0.7733, 0.7041], ["Ta", 0.4364, 0.2052, 0.8598], ["O", 0.3661, 0.6738, 0.3476], ["O", 0.4497, 0.3586, 0.4306], ["Ta", 0.3338, 0.0374, 0.3736], ["O", 0.8444, 0.1735, 0.8891], ["O", 0.5747, 0.9502, 0.8986], ["O", 0.7477, 0.4708, 0.5325], ["O", 0.8298, 0.1662, 0.7858], ["O", 0.6305, 0.7908, 0.398], ["Ta", 0.7555, 0.7056, 0.4023], ["O", 0.8829, 0.7208, 0.576], ["O", 0.871, 0.2999, 0.4946], ["O", 0.9017, 0.0822, 0.55], ["Ta", 0.1853, 0.4388, 0.7047], ["Ta", 0.8161, 0.0441, 0.283], ["Ta", 0.2307, 0.1783, 0.6525], ["O", 0.4663, 0.2164, 0.3394], ["O", 0.2763, 0.1226, 0.8071], ["O", 0.9114, 0.8935, 0.3908], ["Ta", 0.4849, 0.3884, 0.3631], ["Ta", 0.9679, 0.9301, 0.7432], ["Ta", 0.4596, 0.8682, 0.8431], ["O", 0.632, 0.574, 0.6068], ["O", 0.453, 0.3857, 0.8762], ["O", 0.016, 0.0783, 0.7968], ["Ta", 0.831, 0.3524, 0.6601], ["Ta", 0.2333, 0.4803, 0.3765], ["Ta", 0.7918, 0.6662, 0.6472], ["O", 0.8215, 0.0663, 0.3532], ["O", 0.5902, 0.2253, 0.8979], ["Ta", 0.6933, 0.6232, 0.5386], ["O", 0.5514, 0.0818, 0.7378], ["O", 0.0919, 0.0579, 0.6081], ["O", 0.741, 0.3755, 0.7216], ["O", 0.17, 0.3446, 0.5167], ["O", 0.6235, 0.8815, 0.2932], ["O", 0.7149, 0.6414, 0.4666], ["O", 0.9035, 0.3461, 0.5941], ["O", 0.2853, 0.183, 0.5019], ["Ta", 0.6933, 0.0241, 0.732], ["N", 0.2329, 0.3469, 0.658], ["O", 0.3014, 0.48, 0.4378], ["Ta", 0.3444, 0.3696, 0.486], ["O", 0.9029, 0.6507, 0.3981], ["Ta", 0.5166, 0.5669, 0.8489], ["O", 0.8162, 0.9936, 0.2167], ["O", 0.3511, 0.4266, 0.3375], ["Ta", 0.2199, 0.9807, 0.4973], ["O", 0.993, 0.1349, 0.445], ["Ta", 0.3976, 0.0964, 0.7551], ["Ta", 0.1094, 0.0426, 0.8537], ["Ta", 0.109, 0.7396, 0.7142], ["O", 0.1389, 0.3467, 0.7665], ["O", 0.0227, 0.4347, 0.6844], ["O", 0.0604, 0.5999, 0.7642], ["O", 0.9654, 0.6292, 0.881], ["O", 0.2528, 0.9042, 0.743], ["O", 0.7978, 0.9213, 0.7397], ["O", 0.4293, 0.6697, 0.858], ["Ta", 0.9845, 0.2158, 0.5014], ["O", 0.4801, 0.974, 0.3673], ["O", 0.5919, 0.1535, 0.534], ["O", 0.6737, 0.5783, 0.7046], ["O", 0.3227, 0.6276, 0.7067], ["O", 0.0877, 0.3003, 0.367], ["H", 0.833, 0.2895, 0.2974], ["H", 0.068, 0.0524, 0.2749], ["H", 0.8115, 0.9427, 0.1876], ["H", 0.83, 0.2642, 0.2368], ["H", 0.8294, 0.2527, 0.893], ["H", 0.5939, 0.1422, 0.9074], ["H", 0.9132, 0.1867, 0.9141], ["H", 0.6768, 0.0092, 0.8974]]}, "structure_after_r2scan": {"lattice_angstrom": [[11.0, 0.0, 0.0], [-5.5, 9.526, 0.0], [0.0, 0.0, 27.244]], "sites_fractional": [["Mo", 0.1388, 0.6271, 0.0574], ["S", 0.8049, 0.2937, 0.0002], ["S", 0.8059, 0.2942, 0.1149], ["Mo", 0.3054, 0.9601, 0.058], ["S", 0.9718, 0.6275, 0.0004], ["S", 0.9724, 0.6268, 0.115], ["Mo", 0.1393, 0.1273, 0.0572], ["S", 0.8057, 0.7938, 0.0006], ["S", 0.805, 0.7931, 0.115], ["Mo", 0.3054, 0.4605, 0.057], ["S", 0.9718, 0.1269, 0.0001], ["S", 0.9735, 0.1283, 0.1147], ["Mo", 0.4723, 0.7938, 0.0573], ["S", 0.1385, 0.4607, 0.9998], ["S", 0.1391, 0.4605, 0.1145], ["Mo", 0.4719, 0.2936, 0.0574], ["S", 0.1396, 0.9598, 0.0007], ["S", 0.1389, 0.9612, 0.1152], ["Mo", 0.6384, 0.6268, 0.0574], ["S", 0.3056, 0.2937, 0.9997], ["S", 0.3054, 0.2943, 0.1145], ["Mo", 0.806, 0.9609, 0.058], ["S", 0.4726, 0.6273, 0.9996], ["S", 0.4716, 0.6268, 0.1145], ["Mo", 0.6386, 0.1272, 0.0579], ["S", 0.3054, 0.7942, 0.0], ["S", 0.3057, 0.793, 0.1148], ["Mo", 0.8055, 0.4607, 0.0575], ["S", 0.4709, 0.1258, 0.0007], ["S", 0.4721, 0.1276, 0.1152], ["Mo", 0.9725, 0.7939, 0.0579], ["S", 0.6389, 0.4606, 1.0], ["S", 0.6384, 0.4603, 0.1147], ["Mo", 0.9724, 0.2941, 0.0574], ["S", 0.6405, 0.9612, 0.0011], ["S", 0.6383, 0.9601, 0.115], ["O", 0.2393, 0.7282, 0.8304], ["O", 0.3244, 0.986, 0.5521], ["N", 0.0069, 0.4286, 0.8441], ["O", 0.4967, 0.504, 0.5287], ["O", 0.2032, 0.125, 0.3776], ["Ta", 0.4812, 0.1289, 0.5915], ["Ta", 0.0209, 0.1033, 0.3721], ["O", 0.3833, 0.2184, 0.6086], ["O", 0.5634, 0.8895, 0.7888], ["O", 0.8334, 0.568, 0.8066], ["O", 0.0444, 0.9522, 0.5218], ["O", 0.6684, 0.2921, 0.6164], ["Ta", 0.4058, 0.7945, 0.6505], ["O", 0.4204, 0.017, 0.826], ["O", 0.4669, 0.9955, 0.6341], ["O", 0.71, 0.6893, 0.8761], ["Ta", 0.0423, 0.5995, 0.8234], ["Ta", 0.5473, 0.8616, 0.3587], ["Ta", 0.0976, 0.7313, 0.4053], ["O", 0.1198, 0.575, 0.3935], ["O", 0.3546, 0.0619, 0.4443], ["N", 0.0071, 0.0865, 0.2996], ["N", 0.0127, 0.867, 0.8096], ["N", 0.825, 0.2368, 0.2683], ["O", 0.1113, 0.2321, 0.87], ["O", 0.5613, 0.5453, 0.789], ["O", 0.5408, 0.2893, 0.7917], ["O", 0.2098, 0.7634, 0.6449], ["O", 0.8305, 0.8652, 0.6407], ["Ta", 0.9995, 0.2635, 0.8152], ["N", 0.1991, 0.8734, 0.3595], ["N", 0.6539, 0.5739, 0.3603], ["Ta", 0.687, 0.4652, 0.7612], ["O", 0.7375, 0.8202, 0.5458], ["O", 0.9896, 0.9335, 0.9011], ["Ta", 0.9091, 0.7663, 0.8644], ["O", 0.5801, 0.8792, 0.6875], ["Ta", 0.9243, 0.936, 0.5778], ["O", 0.9119, 0.5723, 0.6573], ["O", 0.1494, 0.8105, 0.4688], ["Ta", 0.7751, 0.3386, 0.5456], ["O", 0.1069, 0.0964, 0.7117], ["O", 0.2819, 0.1085, 0.8952], ["O", 0.7841, 0.1646, 0.68], ["O", 0.4309, 0.7182, 0.5994], ["O", 0.3724, 0.1771, 0.7031], ["N", 0.9755, 0.8017, 0.7025], ["Ta", 0.4462, 0.2066, 0.8563], ["O", 0.3788, 0.6945, 0.3547], ["O", 0.4536, 0.373, 0.4338], ["Ta", 0.3466, 0.0538, 0.3767], ["O", 0.8396, 0.153, 0.8822], ["O", 0.5454, 0.9409, 0.8959], ["O", 0.7659, 0.4949, 0.5321], ["O", 0.8322, 0.1748, 0.7793], ["O", 0.642, 0.8103, 0.4037], ["Ta", 0.7636, 0.7226, 0.4049], ["O", 0.8951, 0.7362, 0.5806], ["O", 0.8772, 0.3109, 0.494], ["O", 0.9067, 0.0953, 0.5532], ["Ta", 0.1969, 0.4534, 0.707], ["Ta", 0.8168, 0.0604, 0.2857], ["Ta", 0.2391, 0.1902, 0.6572], ["O", 0.4718, 0.2331, 0.3416], ["O", 0.2789, 0.1305, 0.8044], ["O", 0.9194, 0.9071, 0.3898], ["Ta", 0.4875, 0.4031, 0.366], ["Ta", 0.9728, 0.9427, 0.7456], ["Ta", 0.4391, 0.8485, 0.8376], ["O", 0.6459, 0.5783, 0.6107], ["O", 0.467, 0.387, 0.8762], ["O", 0.0035, 0.0841, 0.8007], ["Ta", 0.8367, 0.3494, 0.6599], ["Ta", 0.2395, 0.4972, 0.3804], ["Ta", 0.8065, 0.6808, 0.6498], ["O", 0.8205, 0.0739, 0.3552], ["O", 0.5883, 0.2017, 0.8934], ["Ta", 0.6992, 0.6353, 0.5412], ["O", 0.5491, 0.0801, 0.7377], ["O", 0.0943, 0.0709, 0.6133], ["O", 0.7549, 0.3745, 0.7214], ["O", 0.1736, 0.3562, 0.5194], ["O", 0.6242, 0.8936, 0.2961], ["O", 0.7253, 0.6613, 0.4702], ["O", 0.9125, 0.3653, 0.5929], ["O", 0.2894, 0.1969, 0.505], ["Ta", 0.6904, 0.0241, 0.7309], ["N", 0.2617, 0.3682, 0.6639], ["O", 0.306, 0.4952, 0.4419], ["Ta", 0.3504, 0.3843, 0.4894], ["O", 0.9097, 0.6662, 0.4007], ["Ta", 0.5304, 0.5698, 0.852], ["O", 0.815, 0.9925, 0.221], ["O", 0.3556, 0.444, 0.3406], ["Ta", 0.2241, 0.9942, 0.4999], ["O", 0.997, 0.1418, 0.4477], ["Ta", 0.38, 0.0693, 0.7539], ["Ta", 0.121, 0.0715, 0.8536], ["Ta", 0.0884, 0.7173, 0.698], ["O", 0.1503, 0.3658, 0.7702], ["O", 0.0283, 0.4174, 0.6803], ["O", 0.0609, 0.5979, 0.7526], ["O", 0.9971, 0.67, 0.8846], ["O", 0.2462, 0.8889, 0.7345], ["O", 0.799, 0.926, 0.7405], ["O", 0.4344, 0.6672, 0.857], ["Ta", 0.9894, 0.2262, 0.5032], ["O", 0.4928, 0.995, 0.3732], ["O", 0.5971, 0.177, 0.5332], ["O", 0.697, 0.579, 0.7083], ["O", 0.3191, 0.6458, 0.7033], ["O", 0.0931, 0.3155, 0.3724], ["H", 0.8269, 0.3056, 0.2933], ["H", 0.0743, 0.0888, 0.2739], ["H", 0.7989, 0.914, 0.2011], ["H", 0.8298, 0.2716, 0.2336], ["H", 0.8097, 0.2219, 0.8872], ["H", 0.5731, 0.1061, 0.8997], ["H", 0.9102, 0.1726, 0.9072], ["H", 0.6454, 0.9722, 0.8962]]}, "definitions": "The barrier for holes is the channel's valence edge less the insulator's, and that for electrons is the insulator's conduction edge less the channel's. By our own rule, the glass's valence edge passes over one filled level for every 20 anions, which in oxides usually puts it 0.2 to 0.7 eV under the highest, and with nitrogen can put it further. Its conduction edge passes over up to as many empty levels that are spread over fewer than ten atoms.", "run_times": ["r²SCAN and HSE06 on the channel in our DFT code, 2 runs (3 to 12 atoms): 8 to 30 s each on 16 vCPUs (AMD EPYC, Intel Xeon).", "melt, quench and vibrations of the glass with PET-MAD, 6 runs (98 atoms): 808 to 2,066 s each on 4 vCPUs (AMD EPYC, Intel Xeon).", "r²SCAN relaxation of the glass in our DFT code, 6 runs (98 atoms): 106 to 384 s each on 16 vCPUs (AMD EPYC).", "levels of the glass in our DFT code, once with HSE06 and twice with dielectric-dependent PBE0, 6 runs (98 atoms): 179 to 394 s each on 16 vCPUs (AMD EPYC).", "melt and quench of the film with PET-MAD, 16 runs (120 atoms): 1,098 to 4,220 s each on 4 vCPUs (AMD EPYC, Intel Xeon).", "relaxation of the sheet on the film with PET-MAD and D3, 16 runs (156 atoms): 363 to 611 s each on 4 vCPUs (AMD EPYC, Intel Xeon).", "r²SCAN+rVV10 relaxation of the stack in our DFT code, 16 runs (156 atoms): 63 to 130 s each on 16 vCPUs (AMD EPYC, Intel Xeon)."]}